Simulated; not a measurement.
{"formula": "TaMnNiPt", "space_group": "Pmmm", "property": "magnetocrystalline anisotropy and orbital moments", "method": {"name": "r²SCAN with spin–orbit coupling, in the projected form, by second variation, summed by tetrahedra", "program": "dft", "known_error": "On 20 ferromagnetic metals in our tests, given their measured structures and orders, it had the measured easy direction for 16 and the anisotropy constant within a factor of two for 10, but another order can reverse its sign. r²SCAN has no unique form for spins that can tilt. On 60 random magnets with small cells, in the DFT code but with smearing, older PAW data and coarser k-meshes, the spin–orbit part in its multicollinear form, which we trust less, differed from the projected form's by a median of 21%, and had the other sign for 6. In the projected form, second variation came within 10% of self-consistent runs for 56 of the 58 of those that had both."}, "notes": ["The anisotropy field is 2K/M, the magnetic hardness is √(K/μ₀M²), and the bound on the energy product is for a coercivity as large as that field.", "With so heavy an element, second variation can be a third off a self-consistent result.", "The anisotropy is for 0 K, and includes the dipolar energy. We haven't tested the orbital moments against measurements.", "The remaining notes are on the crystal's structure and ground state.", "r²SCAN can give a metal moments that are too large, or that the real one lacks, and can choose the wrong order."], "values": {"anisotropy_constant_MJ_per_m3": 2.76, "anisotropy_energy_meV_per_magnetic_atom": 0.95, "easy_axis": "a", "hard_axis": "c", "direction_is_clear_of_the_k_point_error": true, "anisotropy_field_T": 17, "magnetic_hardness_parameter": 4.56, "bound_on_the_energy_product_kJ_per_m3": 33, "spin_magnetisation_T": 0.41, "orbital_moments_μB": {"spins along a": {"Ta": -0.055, "Mn": -0.001, "Ni": -0.01, "Pt": 0.018}, "spins along b": {"Ta": -0.044, "Mn": 0.013, "Ni": -0.014, "Pt": 0.013}}}, "structure": {"cell": {"a": 3.695, "b": 3.816, "c": 3.913}, "sites": [["Ta", "1a", 0, 0, 0], ["Mn", "1f", 0.5, 0.5, 0], ["Ni", "1d", 0.5, 0, 0.5], ["Pt", "1g", 0, 0.5, 0.5]], "relaxed_in": "r²SCAN", "starting_structure": "a calculated one from the Alexandria database"}, "ground_state": {"method": "r²SCAN", "program": "dft", "energy_above_hull_meV_per_atom": 93, "magnetic_order": "ferrimagnetic"}, "notes_on_the_results": {"notes": ["Spin–orbit coupling is added to the collinear state by second variation. In r²SCAN the spin moments within atomic spheres are Ta −0.58, Mn 2.82, Ni 0.05 μB. The magnetic atoms are taken to be those of Mn.", "The easiest direction is a. Spins along b cost 0.95 meV per magnetic atom more, and along c, the hardest, 2.21. The barrier between the first two is K = 2.76 MJ/m³, to within about 0.23 from the k-points and how they are summed.", "In meV per magnetic atom, the energy along b less that along a is made of +0.98 from spin–orbit coupling in second variation with smearing, −0.04 from removing the smearing and +0.01 from the dipolar fields between the atoms (without a sample's shape). Half the change in each element's spin–orbit energy is Ta +1.46, Mn −0.30, Ni +0.01, Pt −0.24. That splits what two elements cause together equally between them, and would add up to the first part if second order were exact.", "Orbital moments are means over a site's atoms, projected on orthogonalised (Löwdin) atomic orbitals, in second variation, and positive where parallel to the atom's spin.", "The dipolar part is summed over the spin density of the run without spin–orbit coupling. It leaves out each atom's field on itself, taking an atom to be all the points that lie nearest to it.", "In its projected form, r²SCAN sees the spin density only along the direction that is being tested, so a tilt of the spins away from that direction has no exchange field.", "The finest k-mesh has 18,522 points. The directions' energies are summed on it by tetrahedra, which have no smearing but converge more slowly with the k-mesh. The density, the spin and orbital moments and the elements' shares have a Gaussian smearing of 0.1 eV. The PAW data and the cutoff, of 627 eV, are the defaults of the DFT code."]}, "run_times": {"this_property": ["r²SCAN single point (4 atoms, 686 k-points, spin-polarised): 23 s on 4 vCPUs (Intel Xeon).", "NumPy and SciPy, dipolar sum over the spin density: 2 s on 4 vCPUs (Intel Xeon).", "r²SCAN single point with force-theorem magnetic anisotropy, continued from the converged state, 2 runs (4 atoms, 686 k-points, spin-polarised): 2.6 min (5,488-point k-mesh for the non-self-consistent bands) and 5.3 min (18,522-point k-mesh for the non-self-consistent bands) on 4 vCPUs (Intel Xeon).", "Together these used 33 vCPU-minutes."]}}